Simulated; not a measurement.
{"formula": "IrSn3S", "space_group": "C2/c", "property": "spin–orbit splittings at the band edges", "method": {"name": "r²SCAN with spin–orbit coupling", "program": "dft", "known_error": "In our tests on 11 semiconductors with no atom heavier than tellurium, r²SCAN's split-off energies were typically 5% under the measured ones (in Carrier and Wei, arXiv:cond-mat/0403409), while its gaps are usually too narrow, and its spin splittings have had only one test against measurement (Sakano et al., arXiv:1205.3005)."}, "notes": ["The bands, and so the gap, were made self-consistent with spin–orbit coupling, with no atom moved.", "The crystal has an inversion, which with time reversal keeps every level twofold, so no band's spins are split.", "Coordinates of k are in the reciprocal axes of the conventional cell.", "The remaining notes are on the crystal's structure and ground state.", "The ground state's two gaps alone don't show whether spin–orbit coupling has inverted the bands."], "caution": "Some of these results are doubtful; see the notes after them.", "values": {"r²SCAN_gap_without_the_coupling_eV": 0.21, "r²SCAN_gap_with_the_coupling_eV": 0.29, "valence_top_at": "zone-boundary point k = (1, 0, 0)", "conduction_bottom_at": "zone-boundary point k = (1, 0, 0)", "valence_spin_splitting_meV": 0, "valence_spin_splitting_coefficient_α_eV_Å": 0, "conduction_spin_splitting_meV": 0, "conduction_spin_splitting_coefficient_α_eV_Å": 0}, "structure": {"cell": {"a": 11.92, "b": 7.1, "c": 11.949, "beta": 109.49}, "sites": [["Ir", "4c", 0.25, 0.25, 0], ["Ir", "4e", 0, 0.241, 0.25], ["Sn", "8f", 0.0466, 0.1878, 0.0465], ["Sn", "8f", 0.1479, 0.4992, 0.8456], ["Sn", "8f", 0.1688, 0.0014, 0.8366], ["S", "8f", 0.1447, 0.2657, 0.6503]], "relaxed_in": "r²SCAN", "starting_structure": "a calculated one from the Alexandria database"}, "ground_state": {"method": "r²SCAN", "program": "dft", "energy_above_hull_meV_per_atom": 15, "magnetic_order": "none"}, "notes_on_the_results": {"notes": ["In so narrow a gap the coupling may have inverted the bands, which this calculation doesn't check.", "Without the coupling, neither edge is a threefold level that lies clear of the other bands, so no split-off energy is given.", "The remaining notes are on the crystal's structure and ground state.", "In r²SCAN, a gap as narrow as this crystal's is often half the real one, or less."]}, "run_times": {"this_property": ["r²SCAN+SOC single point with band energies (20 atoms, 32 k-points, with a search for the band edges over many further k-points): 95 s on 16 vCPUs (Intel Xeon)."]}}